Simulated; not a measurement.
{"formula": "K3Ga2Sb2", "space_group": "Immm", "property": "optical response and colour of a metal", "method": {"name": "r²SCAN+rVV10", "program": "dft", "known_error": "In our tests on 21 metals, its reflectance near 633 nm missed the measured one by 4 percentage points in the median, but by 19 to 28 in copper, TiN and AuAl₂, and in an earlier test by 38 in VN."}, "notes": ["The spectrum is that of independent particles, without local fields or spin–orbit coupling. The free electrons' damping isn't calculated, but taken as 0.1 eV. The transitions between bands are smeared by 0.1 eV, and their lifetimes, which would smooth peaks and dips, are left out.", "A reflectance is a flat surface's at normal incidence, and the colour is that of its mirror reflection in daylight. They and ε are means over polarisations. The film is free-standing and has that mean ε, and the sunlight is AM1.5G. The sphere is far smaller than the wavelength, and a value for a range is a mean over photon energy.", "The lowest plasmon is taken as the first energy at which ε₁ rises through zero with an ε₂ under 2, or under 5 if that zero is sharp. The strongest peak of energy loss can lie far higher."], "values": {"unscreened_plasma_energy_of_free_electrons_eV": 1.6, "least_unscreened_plasma_energy_over_polarisations_eV": 0.4, "polarisation_of_plasmon_and_onset": "along a", "lowest_plasmon_eV": 0.62, "interband_onset_eV": 1.68, "width_of_clear_window_above_plasmon_eV": 1.06, "reflectance_percent": {"450 nm": 30, "550 nm": 29, "633 nm": 30, "650 nm": 30}, "permittivity_at_633_nm": {"ε1": 9.6, "ε2": 5.0}, "interband_ε2": {"0.5 eV": 0.0, "0.75 eV": 0.14, "1 eV": 0.8, "1.25 eV": 1.5, "1.5 eV": 5.1, "2 eV": 5.2, "3 eV": 9.1, "5 eV": 5.6}, "colour_CIELAB": {"L*": 62, "a*": 1, "b*": -1, "C*": 2}, "sunlight_absorbed_by_an_opaque_piece_percent": 71, "daylight_through_a_10_nm_film_percent": 49, "width_of_hyperbolic_range_eV": 0.43, "absorption_of_a_small_sphere_in_water_um2_per_um3": {"400 to 700 nm": 7.0, "700 to 1350 nm": 1.6}, "mean_interband_ε2_from_800_to_2500_nm": 1.4}, "structure": {"cell": {"a": 4.331, "b": 5.411, "c": 20.055}, "sites": [["K", "2a", 0, 0, 0], ["K", "4j", 0.5, 0, 0.1839], ["Ga", "4i", 0, 0, 0.4405], ["Sb", "4j", 0.5, 0, 0.3657]], "relaxed_in": "r²SCAN+rVV10", "starting_structure": "a calculated one from the Alexandria database"}, "ground_state": {"method": "r²SCAN+rVV10", "program": "dft", "energy_above_hull_meV_per_atom": 0, "magnetic_order": "none"}, "notes_on_the_results": {"notes": ["The free electrons' plasma energy is 1.60 eV (2.1 along a, 1.8 along b and 0.4 along c). The plasmon is given for light polarised along a, where the crystal conducts best. With the transitions between bands, the lowest plasmon lies at 0.62 eV, where that polarisation's ε₁ rises through zero and ε₂, with the free electrons' part, is 1.7. By axis, the lowest plasmons are: 0.62 eV along a, 0.79 eV along b and none under 8 eV along c.", "Up to 8 eV, the mean ε₂ of the transitions between bands has local peaks of 9.5 at 2.6 eV and 11 at 3.5 eV. For light polarised along a, the ε₂ of the transitions between bands first reaches 1 at 1.68 eV. It stays under 1 from the plasmon up to 1.68 eV, which is a clear window of 1.06 eV.", "At 633 nm, by axis, ε is 18 + 4.8i along a, 4.6 + 0.23i along b and 5.7 + 10i along c. Depending on the polarisation, it reflects 40% along a, 13% along b and 36% along c, a contrast of 26 points by the unrounded values.", "Between 0.5 and 5 eV, a small sphere of it in water absorbs with its most prominent peak at 0.61 eV, where its cross-section for each volume is 19 μm² per μm³ and ε is −3.5 + 1.4i for the polarisation that absorbs most. By 5 eV that cross-section has risen further, to 88. The sphere's plasmon needs ε₁ near −3.5 and a small ε₂.", "From 0.3 eV, the lowest energy that is looked at, to 0.73 eV the crystal is hyperbolic: ε₁ is negative for one polarisation and positive for another, and in both larger in size than ε₂. The loss matters least at 0.46 eV, where ε is −8.8 + 4.2i along a, −9.7 + 3.2i along b and 11 + 0.15i along c. Its upper end is set by the negative ε₁, and just beyond it ε is −0.77 + 0.82i along b."]}, "run_times": {"this_property": ["r²SCAN+rVV10 single point with independent-particle optics (7 atoms, 336 k-points, 84-point k-mesh for the optics, 105 bands, k·p interpolation between the k-points): 81 s on 4 vCPUs (Intel Xeon)."]}}